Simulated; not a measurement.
{"material": "GaN with Gd on 16.7% of the cation sites, as a (0001) film at -3% biaxial strain", "wanted": "its permittivity, stiffness and piezoelectric constants", "series": ["GaN with 8 X on cation sites, in a cell of 48 formula units, as a film at -3% strain: the element X changes", "GaN with n Gd on cation sites, in a cell of 48 formula units, as a film at -3% strain: the number n changes", "GaN with 8 Gd on cation sites, in a cell of 48 formula units, as a film: the strain changes"], "method": "Plane-wave PAW DFT in our DFT code, at 0 K, in a neutral periodic cell of 48 formula units, Ga40Gd8N48, with a smooth cutoff centred at 570 eV (510 in HSE06). Structures were searched with the learned potential PET-MAD, and relaxed on the forces of r²SCAN+rVV10. The cations are in one fixed quasi-random arrangement. The film is a bulk cell with no surfaces, whose plane is held at this strain from the same composition's stress-free wurtzite phase (positive is tensile). Its height is free. The 4f shell of Gd is held in the core. Values in r²SCAN, PBEsol and LDA are each relaxed again in that functional, on its own lattice. Gaps are between the last filled and the first empty level on four k-points that include Γ, after a search for lower electronic states, and HSE06's are on the r²SCAN+rVV10 structures. Optical permittivities and Born charges are by perturbation theory, on k-points that our DFT code refines. The ions' harmonic response, the stiffness and the Berry phases are by finite differences on a shifted 2×2×2 k-mesh.", "definitions": "Permittivities are relative and at fixed strain, stiffnesses are at fixed field, and piezoelectric constants are the proper ones. All are those of one domain, with no part from moving walls, hopping defects or a change of phase. Axis 3 is c, from a cation to the anion that it bonds along c, and the tensors are averaged about it. d33f = e33/C33 and e31f = e31 − e33·C13/C33 are a clamped film's, kt² = e33²/(e33² + ε₀·ε33·C33), and the sound speed is the longitudinal one at open circuit. Stiffnesses are the slopes of the stress in the strained state, and C13 is that of σ3. The effective polar frequency is that at which one vibration with all the Born charges' strength would give the ions' part of the permittivity. The shifts are means along axis 3, for a field or a strain along it, and linearity is tested only there. Coordinations are Hoppe's effective ones.", "known_errors": ["Mean errors of r²SCAN+rVV10 against measurements at room temperature, with marks that were set beforehand: undoped wurtzites' stiffness, 5% on 15 values (mark 10%); undoped wurtzites' piezoelectric constants, 17% on 6 values (mark 20%); undoped wurtzites' static permittivity, 8% on 5 values (mark 15%); d33 in wurtzite alloys other than AlScN, 57% on 4 values (mark 30%), which misses; their gain in d33, 37% on 6 changes with doping (mark 50%); wurtzites' optical permittivity, 12% on 11 values (mark 10%) and 37% on 5 changes with doping (mark 50%), which misses.", "For GaN alone, the sizes were off by these amounts: static permittivity +0 to +1% (2 values); stiffness −2 to +5% (5 values); optical permittivity +1% (1 value).", "Most alloys' measured values are films' or resonators', and laboratories differ by up to about half, so that error may not all be the method's. Strained films, GaN's piezoelectric constants and hosts other than AlN, GaN and ZnO weren't checked against measurements.", "Against denser k-meshes, in three alloys, the semilocal permittivities, stiffnesses and e33 moved by 0.2% at most, and the shears' e by under 2%.", "In 8 polar cells VASP, along our DFT code's patterns of shifts, differed on average by 12.6% in the ions' part of ε33, 1.2% in e33 and 0.3% in C33.", "In 12 nitride alloys, the standard deviation between two or three quasi-random arrangements was 0 to 8% in e33, 1 to 12% in d33f and 0 to 5% in ε33."], "phases": {"wurtzite": {"static_permittivity_33": {"r²SCAN+rVV10": 11.93, "r²SCAN": 12.03, "PBEsol": 12.56, "LDA": 12.14}, "static_permittivity_11": {"r²SCAN+rVV10": 10.44, "r²SCAN": 10.45, "PBEsol": 11.0, "LDA": 10.72}, "optical_permittivity_33": {"r²SCAN+rVV10": 6.05, "r²SCAN": 6.03, "PBEsol": 6.57, "LDA": 6.43}, "optical_permittivity_11": {"r²SCAN+rVV10": 5.76, "r²SCAN": 5.74, "PBEsol": 6.28, "LDA": 6.14}, "e33_C_per_m2": {"r²SCAN+rVV10": 0.55, "r²SCAN": 0.49, "PBEsol": 0.51, "LDA": 0.57}, "e31_C_per_m2": {"r²SCAN+rVV10": -0.7, "r²SCAN": -0.67, "PBEsol": -0.67, "LDA": -0.7}, "e15_C_per_m2": {"r²SCAN+rVV10": -0.58, "r²SCAN": -0.54, "PBEsol": -0.54, "LDA": -0.58}, "d33f_pm_per_V": {"r²SCAN+rVV10": 1.6, "r²SCAN": 1.45, "PBEsol": 1.59, "LDA": 1.67}, "e31f_C_per_m2": {"r²SCAN+rVV10": -0.9, "r²SCAN": -0.85, "PBEsol": -0.86, "LDA": -0.92}, "thickness_coupling_kt2_percent": {"r²SCAN+rVV10": 0.8, "r²SCAN": 0.7, "PBEsol": 0.7, "LDA": 0.9}, "C33_GPa": {"r²SCAN+rVV10": 340, "r²SCAN": 336, "PBEsol": 322, "LDA": 344}, "C11_GPa": {"r²SCAN+rVV10": 313, "r²SCAN": 312, "PBEsol": 297, "LDA": 313}, "C12_GPa": {"r²SCAN+rVV10": 162, "r²SCAN": 158, "PBEsol": 154, "LDA": 165}, "C13_GPa": {"r²SCAN+rVV10": 125, "r²SCAN": 121, "PBEsol": 120, "LDA": 130}, "C44_GPa": {"r²SCAN+rVV10": 61, "r²SCAN": 62, "PBEsol": 58, "LDA": 60}, "sound_speed_along_c_km_per_s": {"r²SCAN+rVV10": 7.07, "r²SCAN": 7.04, "PBEsol": 6.89, "LDA": 7.02}, "gap_eV": {"r²SCAN+rVV10": 2.25, "r²SCAN": 2.26, "PBEsol": 1.79, "LDA": 1.97, "HSE06": 3.13}, "lattice_constants_A": {"r²SCAN+rVV10": [3.191, 5.39], "r²SCAN": [3.199, 5.401], "PBEsol": [3.194, 5.395], "LDA": [3.164, 5.349]}, "what_explains_them_in_r²SCAN+rVV10": {"c_over_a": 1.689, "mean_u": 0.3711, "least_and_most_buckling_of_a_column_A": [0.38, 0.81], "volume_per_cation_site_A3": 23.77, "density_g_per_cm3": 6.868, "by_element": {"Ga": {"coordination": 4.0, "bond_A": 1.936, "bader_charge_e": 1.64, "born_charge_11_33_e": [2.64, 2.79], "shift_against_N_pm_per_MV_per_cm": 0.24, "shift_against_N_pm_per_percent_of_strain": 0.48}, "Gd": {"coordination": 4.0, "bond_A": 2.219, "bader_charge_e": 1.88, "born_charge_11_33_e": [3.29, 3.44], "shift_against_N_pm_per_MV_per_cm": 0.36, "shift_against_N_pm_per_percent_of_strain": 2.31}, "N": {"coordination": 3.7, "bond_A": 1.953, "bader_charge_e": -1.68, "born_charge_11_33_e": [-2.75, -2.9]}}, "mean_stress_in_the_plane_GPa": -10.7, "effective_polar_frequency_11_33_per_cm": [530, 500], "ions'_part_of_the_permittivity_33": {"linear": 5.88, "between fields of ±1 MV/cm": 5.88}, "with_the_ions_clamped": {"e33_C_per_m2": -1.04, "C33_GPa": 425}, "ions'_part_of_e33_C_per_m2": {"linear": 1.58, "between strains of ±0.5%": 1.58}}}}, "changes": {"from": "GaN with Gd on 16.7% of the cation sites, as a (0001) film at 0% biaxial strain", "the wurtzite phase's static permittivity along c": {"r²SCAN+rVV10": -0.71, "r²SCAN": -0.71, "PBEsol": -0.8, "LDA": -0.76, "methods_agree_on_the_sign": "yes"}, "the wurtzite phase's e33, in C/m²": {"r²SCAN+rVV10": -0.65, "r²SCAN": -0.65, "PBEsol": -0.69, "LDA": -0.7, "methods_agree_on_the_sign": "yes"}, "the wurtzite phase's d33 with its plane clamped, in pm/V": {"r²SCAN+rVV10": -2.57, "r²SCAN": -2.52, "PBEsol": -2.84, "LDA": -2.74, "methods_agree_on_the_sign": "yes"}, "the wurtzite phase's thickness coupling kt², in %": {"r²SCAN+rVV10": -3.5, "r²SCAN": -3.1, "PBEsol": -3.6, "LDA": -3.8, "methods_agree_on_the_sign": "yes"}, "the wurtzite phase's C33, in GPa": {"r²SCAN+rVV10": 51, "r²SCAN": 50, "PBEsol": 51, "LDA": 55, "methods_agree_on_the_sign": "yes"}}, "r²SCAN+rVV10_structure_of_the_wurtzite_phase": {"cell_A": [[9.574, 0.0, 0.0], [0.0, 11.055, 0.0], [0.0, 0.0, 10.78]], "fractional_positions": {"Ga": "0.0009 0.0008 0.9974; 0.1613 0.2474 0.9963; 0.9961 0.1624 0.2442; 0.1624 0.4086 0.2441; 0.9940 0.9996 0.4974; 0.1538 0.2509 0.4937; 0.9968 0.1663 0.7472; 0.1645 0.4090 0.7532; 0.0066 0.5039 0.9939; 0.1573 0.7553 0.0040; 0.0014 0.6744 0.2466; 0.1598 0.9268 0.2454; 0.9953 0.5019 0.5072; 0.1554 0.7564 0.4979; 0.9971 0.6677 0.7482; 0.1548 0.9197 0.7537; 0.3284 0.9996 0.9977; 0.4977 0.2519 0.0057; 0.3283 0.1742 0.2419; 0.5110 0.4029 0.2451; 0.5067 0.2461 0.4889; 0.3273 0.1597 0.7515; 0.3281 0.4908 0.0154; 0.4997 0.7513 0.9989; 0.4995 0.9270 0.2530; 0.5055 0.7529 0.5112; 0.5014 0.9196 0.7511; 0.8320 0.2539 0.9889; 0.6709 0.1614 0.2551; 0.6743 0.9958 0.4975; 0.8334 0.2487 0.5064; 0.6676 0.1603 0.7383; 0.8417 0.4189 0.7506; 0.6678 0.5025 0.0002; 0.8413 0.7501 0.9927; 0.8412 0.9184 0.2535; 0.6740 0.4998 0.5132; 0.8356 0.7487 0.5084; 0.6741 0.6720 0.7514; 0.8395 0.9153 0.7448", "Gd": "0.3330 0.0088 0.5009; 0.5125 0.3942 0.7608; 0.3268 0.6706 0.2388; 0.3309 0.4875 0.4885; 0.3258 0.6718 0.7629; 0.6684 0.0061 0.0023; 0.8476 0.4110 0.2561; 0.6700 0.6768 0.2582", "N": "0.9967 0.0039 0.1799; 0.1570 0.2463 0.1777; 0.9927 0.1634 0.4309; 0.1305 0.4074 0.4211; 0.9977 0.0051 0.6805; 0.1631 0.2454 0.6816; 0.9971 0.1655 0.9297; 0.1666 0.4121 0.9360; 0.0253 0.5165 0.1719; 0.1457 0.7705 0.1793; 0.9953 0.6638 0.4328; 0.1472 0.9152 0.4241; 0.0070 0.5008 0.6899; 0.1429 0.7634 0.6771; 0.0044 0.6662 0.9289; 0.1638 0.9180 0.9366; 0.3307 0.0066 0.1869; 0.5058 0.2373 0.1850; 0.3282 0.1970 0.4195; 0.5332 0.4070 0.4269; 0.3260 0.9933 0.7071; 0.4935 0.2141 0.6643; 0.3323 0.1687 0.9366; 0.4964 0.4192 0.9635; 0.3369 0.4712 0.1975; 0.5025 0.7769 0.1716; 0.3320 0.6855 0.4533; 0.5177 0.9094 0.4321; 0.3267 0.4861 0.6931; 0.5165 0.7590 0.6889; 0.3269 0.6612 0.9774; 0.4826 0.9096 0.9286; 0.6721 0.9981 0.2090; 0.8296 0.2299 0.1692; 0.6739 0.1621 0.4370; 0.8338 0.4151 0.4637; 0.6719 0.9953 0.6850; 0.8323 0.2512 0.6879; 0.6598 0.1925 0.9158; 0.8377 0.4217 0.9362; 0.6606 0.4952 0.1765; 0.8507 0.7623 0.1723; 0.6685 0.6644 0.4646; 0.8359 0.9104 0.4374; 0.6837 0.5089 0.6925; 0.8372 0.7513 0.6882; 0.6683 0.6693 0.9368; 0.8507 0.9102 0.9236"}}, "run_times": ["one phase's search with PET-MAD, and its r²SCAN+rVV10 relaxations in our DFT code (96 atoms): 172 s on 4 vCPUs (AMD EPYC).", "one phase's search with PET-MAD, and its r²SCAN+rVV10 relaxations in our DFT code (96 atoms): 136 s on 8 vCPUs (AMD EPYC).", "one phase's r²SCAN+rVV10 relaxations in our DFT code as a clamped film, with starts and steps from PET-MAD (96 atoms): 164 s on 8 vCPUs (AMD EPYC).", "r²SCAN+rVV10 relaxations and responses to fields and strains, for 1 phase, in our DFT code (96 atoms): 3,109 s on 16 vCPUs (AMD EPYC).", "the phases relaxed again in r²SCAN, in our DFT code, with steps from PET-MAD (96 atoms): 157 s on 8 vCPUs (Intel Xeon).", "r²SCAN relaxations and responses to fields and strains, for 1 phase, in our DFT code (96 atoms): 2,268 s on 16 vCPUs (AMD EPYC).", "the phases relaxed again in PBEsol, in our DFT code, with steps from PET-MAD (96 atoms): 89 s on 8 vCPUs (Intel Xeon).", "PBEsol relaxations and responses to fields and strains, for 1 phase, in our DFT code (96 atoms): 8,804 s on 16 vCPUs (Intel Xeon).", "the phases relaxed again in LDA, in our DFT code, with steps from PET-MAD (96 atoms): 81 s on 8 vCPUs (Intel Xeon).", "LDA relaxations and responses to fields and strains, for 1 phase, in our DFT code (96 atoms): 2,622 s on 16 vCPUs (AMD EPYC).", "HSE06 single points in our DFT code, with a search for lower electronic states (96 atoms): 276 s on 16 vCPUs (Intel Xeon)."]}